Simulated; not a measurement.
{"formula": "Fe6OF11", "space_group": "P1", "property": "effective masses", "method": {"name": "r²SCAN+U without spin–orbit coupling or phonons, as the bare bands' conductivity masses, averaged over each edge's carriers at 300 K", "program": "The DFT code and BoltzTraP2 26.3.1"}, "notes": ["A carrier's mass is the harmonic mean over directions.", "The distance to the next band is the least at one k-point, among the states within 0.1 eV of the edge.", "A density-of-states mass is that of one band with both spins which would hold as many carriers.", "The moments are held in their order, which a real crystal may have lost at 300 K. Another order, even of nearly the same energy, can halve or double a heavy mass.", "Values are capped at 50 mₑ. A heavier mass is only rough, and the interpolation's noise can make it far too light.", "The calculated cell is nearly 3 copies of a smaller one. That folds the bands, so the next band can be the same one, brought from another wavevector.", "These masses can depend strongly on the U, and with the same U two codes differed by a quarter in one of our tests. Real carriers in such a crystal may hop as small polarons, which are left out.", "The remaining notes are on the crystal's structure and ground state.", "In our tests on five chlorides and bromides, the gap in r²SCAN with a U was up to 1.5 eV too narrow. We have tested no fluoride, whose gap may be several eV too narrow.", "r²SCAN+U can choose the wrong magnetic order, or give one to a crystal that really has none.", "With a U, an order of the d orbitals can distort a crystal far more than it really does."], "caution": "Some of these results are doubtful; see the notes after them.", "structure": {"cell": {"a": 5.716, "b": 5.736, "c": 7.441, "alpha": 74.1, "beta": 73.67, "gamma": 70.65}, "sites": [["Fe", "1a", 0, 0, 0], ["Fe", "1a", 0.004, 0.0242, 0.4831], ["Fe", "1a", 0.3115, 0.3894, 0.151], ["Fe", "1a", 0.3352, 0.3537, 0.6524], ["Fe", "1a", 0.6716, 0.6846, 0.8216], ["Fe", "1a", 0.6798, 0.6968, 0.3135], ["O", "1a", 0.0327, 0.6836, 0.1434], ["F", "1a", 0.0993, 0.1318, 0.1792], ["F", "1a", 0.2402, 0.2524, 0.454], ["F", "1a", 0.3033, 0.7228, 0.4849], ["F", "1a", 0.351, 0.9814, 0.829], ["F", "1a", 0.4378, 0.4553, 0.8456], ["F", "1a", 0.5681, 0.6034, 0.1179], ["F", "1a", 0.6355, 0.0901, 0.1395], ["F", "1a", 0.7052, 0.3267, 0.4838], ["F", "1a", 0.7587, 0.7981, 0.5246], ["F", "1a", 0.8941, 0.9336, 0.7883], ["F", "1a", 0.9636, 0.3698, 0.8309]], "relaxed_in": "r²SCAN+U (U = 2.5 eV on Fe)", "starting_structure": "a calculated one from the Materials Project"}, "values": {"electron_mass_mₑ": "over 50", "electron_masses_by_direction_mₑ": {"at 5° from a": "over 50", "at 15° from the normal to the ab plane": "over 50", "at 2° from the normal to the ac plane": "over 50"}, "electron_density_of_states_mass_mₑ": 21, "effective_density_of_conduction_states_at_300_K_per_cm3": 2.4e+21, "distance_to_the_next_conduction_band_of_its_spin_eV": 0.1, "distance_to_the_conduction_bottom_of_the_other_spin_eV": 1.7, "hole_mass_mₑ": "over 50", "hole_masses_by_direction_mₑ": {"at 2° from [1−10]": "over 50", "at 11° from [110]": "over 50", "at 9° from c": "over 50"}, "hole_density_of_states_mass_mₑ": 28, "effective_density_of_valence_states_at_300_K_per_cm3": 3.8e+21, "distance_to_the_next_valence_band_of_its_spin_eV": 0.28, "distance_to_the_valence_top_of_the_other_spin_eV": 0.04}, "ground_state": {"method": "r²SCAN+U", "program": "dft", "energy_above_hull_meV_per_atom": 22, "magnetic_order": "ferrimagnetic"}, "notes_on_the_results": {"notes": ["Electrons: 87 mₑ at 5° from a, 410 at 15° from the normal to the ab plane and 2400 at 2° from the normal to the ac plane, with a harmonic mean of 210. Their density-of-states mass, that of one band with both spins which would hold as many carriers as all their valleys do, is 20.7 mₑ. At the edge's own wavevector, the next band of its spin lies 0.12 eV higher. Among the states within 0.1 eV of the edge, that vertical distance falls to about 0.10 eV. The other spin's edge lies about 1.70 eV higher.", "Holes: 220 mₑ at 2° from [1−10], 290 at 11° from [110] and 830 at 9° from c, with a harmonic mean of 330. Their density-of-states mass, that of one band with both spins which would hold as many carriers as all their valleys do, is 28.4 mₑ. At the edge's own wavevector, the next band of its spin lies 0.28 eV lower. Among the states within 0.1 eV of the edge, that vertical distance is no smaller. The other spin's edge lies about 0.04 eV lower.", "The remaining notes are on the crystal's structure and ground state.", "The crystal's relaxation began in space group C2 with 18 atoms in the primitive cell, and didn't keep that symmetry."], "on_the_method": {"known_error": "We have no test on magnets or on bands as narrow as its electrons' and holes', whose masses depend strongly on the functional and the U, and whose real carriers often hop as small polarons."}}, "run_times": {"this_property": ["r²SCAN+U single point with band energies, 5 runs (18 atoms, 210 k-points, spin-polarised): from 53 s (bands at 40 k-points) to 2.4 min (bands at 320 k-points) on 16 vCPUs (Intel Xeon), summing to 9.3 min.", "BoltzTraP2, band interpolation and Boltzmann transport (18 atoms, 8 bands, 123 irreducible k-points): 4 s on 4 vCPUs (AMD EPYC).", "Together these used 2.5 vCPU-hours."]}}